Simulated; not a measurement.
{"formula": "NaZnCrO4", "space_group": "I-4", "property": "band gap", "method": {"name": "HSE06, without phonons or spin–orbit coupling", "program": "dft", "known_error": "In our tests on 44 magnetic insulators of 3d metals, HSE06 missed the measured gap, mostly an edge of absorption, by 0.7 eV on average, and was usually too wide."}, "notes": ["The least direct gap is taken within one spin.", "Coordinates of k are in the reciprocal axes of the conventional cell.", "The remaining notes are on the crystal's structure and ground state.", "r²SCAN+U can choose the wrong magnetic order, or give one to a crystal that really has none."], "caution": "The crystal's structure or ground state is in some doubt; see the notes after the results.", "structure": {"cell": {"a": 5.17, "c": 7.911}, "sites": [["Na", "2a", 0, 0, 0], ["Zn", "2b", 0, 0, 0.5], ["Cr", "2c", 0, 0.5, 0.25], ["O", "8g", 0.1565, 0.284, 0.3755]], "relaxed_in": "r²SCAN+U (U = 1 eV on Cr)", "starting_structure": "a calculated one from the Alexandria database"}, "values": {"band_gap_eV": 2.35, "gap_type": "indirect", "valence_top_at": "zone-boundary point k = (0.5, 0.5, 0)", "conduction_bottom_at": "zone-boundary point k = (0, 0, 1)", "least_direct_gap_eV": 2.59, "least_direct_gap_at": "zone-boundary point k = (0.5, 0.5, 0)", "sizes_of_the_largest_moments_within_atomic_spheres_μB": {"Cr": 0.81}}, "ground_state": {"method": "r²SCAN+U", "program": "dft", "energy_above_hull_meV_per_atom": 121, "band_gap_eV": 0.61, "magnetic_order": "ferromagnetic", "kind_of_order_is_decided_in_this_method": false}, "notes_on_the_results": {"notes": ["Both edges belong to the majority spin.", "The remaining notes are on the crystal's structure and ground state.", "The magnetic order is undecided, since the lowest states are too close to rank with confidence.", "The gap depends on the order: in r²SCAN+U and on the same k-points, another state, with opposed spins and no net moment, has a gap that is 0.11 eV wider."]}, "run_times": {"this_property": ["HSE06 single point (7 atoms, 4×4×4 k-mesh, spin-polarised): 40 s on 16 vCPUs (Intel Xeon)."]}}